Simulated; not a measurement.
{"formula": "BaSrCeCrO6", "space_group": "P1", "property": "electric field gradients and quadrupole couplings", "method": {"name": "r²SCAN+U (U = 1 eV on Ce and 1 eV on Cr)", "program": "dft", "known_error": "In our tests on 74 crystals, none a known magnet or with a U, 83 quadrupole couplings lay typically 10% from the measured ones, but small ones can be far off, and in four salts with nearly degenerate d orbitals Fe's Mössbauer splittings were mostly 1.6 to 3 times too large."}, "notes": ["The gradients are for atoms at rest. Vzz is the tensor's principal value of largest size. A coupling is the size of eQVzz/h, for the isotope's tabulated quadrupole moment Q (Stone, IAEA, INDC(NDS)-0833, 2021). A site's number counts its element's sites in the structure's order.", "Spin–orbit coupling is left out, which can move the gradients at and beside Ce. In our tests it moved some heavy elements' by next to nothing, and Bi's in Bi₂Se₃ by over half.", "The gradients are those of the magnetic state, whose order, uneven filling of the orbitals or slight distortion can give a site a gradient or an asymmetry that the structure's symmetry forbids. Where it makes a site's atoms differ, the largest is given. An NQR line leaves out the hyperfine field of that order, which would split it.", "The remaining notes are on the crystal's structure and ground state.", "r²SCAN+U can choose the wrong magnetic order, or give one to a crystal that really has none.", "With a U, an order of the d orbitals can distort a crystal far more than it really does."], "caution": "Some of these results are doubtful; see the notes after them.", "structure": {"cell": {"a": 5.789, "b": 5.822, "c": 5.837, "alpha": 119.88, "beta": 119.32, "gamma": 90.37}, "sites": [["Ba", "1a", 0, 0, 0], ["Sr", "1a", 0.4966, 0.5003, 0.9899], ["Ce", "1a", 0.2509, 0.7484, 0.4996], ["Cr", "1a", 0.7536, 0.2499, 0.5005], ["O", "1a", 0.0118, 0.0571, 0.5102], ["O", "1a", 0.0169, 0.5103, 0.9758], ["O", "1a", 0.4946, 0.4608, 0.5118], ["O", "1a", 0.4957, 0.9803, 0.0249], ["O", "1a", 0.5582, 0.0257, 0.5407], ["O", "1a", 0.914, 0.4876, 0.4436]], "relaxed_in": "r²SCAN+U (U = 1 eV on Ce and 1 eV on Cr)", "starting_structure": "a calculated one from the Alexandria database"}, "values": {"sites": {"Ba": {"Vzz_1e21_V_per_m2": -2.9, "asymmetry": 0.33, "isotope": "137Ba", "quadrupole_coupling_size_MHz": 16.5, "highest_NQR_line_MHz": 8.42}, "Sr": {"Vzz_1e21_V_per_m2": -2.04, "asymmetry": 0.4, "isotope": "87Sr", "quadrupole_coupling_size_MHz": 15.0, "highest_NQR_line_MHz": 2.48}, "Ce": {"Vzz_1e21_V_per_m2": null}, "Cr": {"Vzz_1e21_V_per_m2": -8.09, "asymmetry": 0.1, "isotope": "53Cr", "quadrupole_coupling_size_MHz": 29.3, "highest_NQR_line_MHz": 14.7}, "O1": {"Vzz_1e21_V_per_m2": -3.38, "asymmetry": 0.59, "Vzz_axis": "at 87° to its shortest bond (to Cr)", "isotope": "17O", "quadrupole_coupling_size_MHz": 2.09, "highest_NQR_line_MHz": 0.593}, "O2": {"Vzz_1e21_V_per_m2": 3.2, "asymmetry": 0.36, "Vzz_axis": "towards a neighbouring Cr", "isotope": "17O", "quadrupole_coupling_size_MHz": 1.98, "highest_NQR_line_MHz": 0.581}, "O3": {"Vzz_1e21_V_per_m2": 2.98, "asymmetry": 0.59, "Vzz_axis": "towards a neighbouring Cr", "isotope": "17O", "quadrupole_coupling_size_MHz": 1.84, "highest_NQR_line_MHz": 0.523}, "O4": {"Vzz_1e21_V_per_m2": 3.32, "asymmetry": 0.29, "Vzz_axis": "towards a neighbouring Cr", "isotope": "17O", "quadrupole_coupling_size_MHz": 2.06, "highest_NQR_line_MHz": 0.608}, "O5": {"Vzz_1e21_V_per_m2": -3.11, "asymmetry": 0.93, "Vzz_axis": "at 88° to its shortest bond (to Cr)", "isotope": "17O", "quadrupole_coupling_size_MHz": 1.93, "highest_NQR_line_MHz": 0.515}, "O6": {"Vzz_1e21_V_per_m2": -3.06, "asymmetry": 0.98, "isotope": "17O", "quadrupole_coupling_size_MHz": 1.9, "highest_NQR_line_MHz": 0.503}}}, "ground_state": {"method": "r²SCAN+U", "program": "dft", "energy_above_hull_meV_per_atom": 77, "magnetic_order": "antiferromagnetic"}, "notes_on_the_results": {"notes": ["In 10²¹ V/m², Vzz comes out as −5.49 (asymmetry 0.33) at Ce. That isn't given as a value, since the f shell may be partly filled, and this calculation can't be relied on for which of its orbitals are filled.", "By Löwdin's projections, O1's p orbital along the axis of Vzz holds 1.70 electrons, and the two across it 1.60 each on average; O2's p orbital along the axis of Vzz holds 1.56 electrons, and the two across it 1.67 each on average; O4's p orbital along the axis of Vzz holds 1.56 electrons, and the two across it 1.68 each on average. These counts move charge from anions to cations, so they compare only between sites with like neighbours, and to about 0.03 electron. In our tests an imbalance of under 0.2 electron followed the gradient poorly.", "Where the asymmetry is near 1, Vzz's sign and axis say little.", "The remaining notes are on the crystal's structure and ground state.", "The crystal's structure is within 0.1 Å of space group Cm.", "The crystal's relaxation began in space group F-43m with 10 atoms in the primitive cell, and didn't keep that symmetry.", "The electrons with a U may settle in several states, and this is the lowest that a search found in this cell.", "In our tests on oxides of tetravalent or pentavalent Cr, so narrow a gap in r²SCAN with a U was typically a quarter of HSE06's. So it may be several times too narrow, though the only one that we could set against measurement was too wide."]}, "run_times": {"this_property": ["r²SCAN+U single point with electric field gradients (20 atoms, 150 k-points, spin-polarised): 3.8 min on 16 vCPUs (Intel Xeon).", "r²SCAN+U single point (20 atoms, 150 k-points, spin-polarised): 1.7 min on 16 vCPUs (AMD EPYC).", "Together these used 89 vCPU-minutes."]}}